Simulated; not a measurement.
{"material": "amorphous SiO₂/largely crystalline HfO₂ with an oxide layer of 75% Gd and 25% V", "family": "dipole layers between amorphous silica and largely crystalline hafnia", "design": {"dopant": "V", "codopant": "Gd", "share": 75}, "added_cations_1e14_per_cm2": {"Gd": 5.44, "V": 1.81}, "method": "Learned potentials made this structure. NEP89 quenched the two films, and PET-MAD relaxed them, and then, with every mass set to 25 u, melted the middle of the stack at 5000 K, held it at 3200 K for 4.5 ps, cooled it to 1400 K in 9 ps and then to 100 K, and relaxed it. r²SCAN in VASP at 420 eV (PAW, Γ point, dipole correction) then relaxed it for up to 12 steps, towards 0.12 eV/Å. Atoms tagged 0 stayed where the potentials put them, and those tagged 2 moved as one body. A threshold shift is the vacuum step of a blank, which is the same stack with a layer of HfO₂, less this stack's. The learned potential is poor for open 4f shells, so it melted Y in place of Gd, and only the DFT relaxation tells the two apart. There Gd is trivalent, with its 4f electrons held in the core, so their levels are left out of the gap. Our DFT code has no PAW file of Eu, Gd or Yb with 4f in the core, so VASP calculated these cells. The undoped ones are our DFT code's.", "check_against_measurements": "This method missed its check: for six elements, differences between mean shifts were 0.32 V off, where 0.25 was allowed and predicting no change gives 0.44. That supports a large change's direction, and not its size. The other quantities are unchecked. Measured with Gd alone, in other stacks: about −0.35 V from a cap of unknown dose, though +0.11 V without the gate's silicon overlayer (Caraveo-Frescas et al., Applied Physics Letters, 2012). No measured shift was compared for V.", "limits": "There is no silicon channel, gate metal or fixed charge, and the layer was put at the interface by hand. The potentials have no explicit long-range electrostatics. PET-MAD's energies favour large dipoles more than r²SCAN's do, so it probably exaggerates differences between layers. The slab's free faces can set its gap. The melt's height is fixed by an assumed volume for each oxide, which the added thickness mostly repeats.", "note": "This is one small glass. Its step scatters from glass to glass by 0.6 to 1.2 V, depending on the layer, so only the mean of many is a prediction. A state's shares are of its weight inside VASP's PAW spheres, and another division would give other shares.", "zero_of_the_shifts": "The blank only adds HfO₂ to HfO₂, which should shift nothing, yet its vacuum step lies 0.26 ± 0.05 V from that of the stack with no layer, for an unknown cause. So the zero of these shifts is unsure by about that much, and those from the blank were mostly more negative than the measured ones.", "threshold_shift_of_all_cells_V": {"mean": -0.349, "standard_error": 0.066, "cells": 128, "mean_from_the_stack_with_no_layer": -0.084}, "r2SCAN": {"vacuum_step_hafnia_less_silica_eV": -1.597, "slab_gap_eV": 2.197, "highest_filled_state_shares": {"Si": 0.0, "O": 0.9, "Hf": 0.05, "Gd": 0.05, "V": 0.0}, "lowest_empty_state_shares": {"Si": 0.0, "O": 0.15, "Hf": 0.03, "Gd": 0.0, "V": 0.81}, "threshold_shift_V": -0.019, "largest_force_left_eV_per_angstrom": 0.227, "dopants": {"Gd": {"effective_coordination_number": 5.35, "oxygen_bond_angstrom": 2.293, "share_of_its_oxygens_on_Si": 0.32, "share_of_its_oxygens_on_Hf": 0.6}, "V": {"effective_coordination_number": 3.96, "oxygen_bond_angstrom": 1.738, "share_of_its_oxygens_on_Si": 0.25, "share_of_its_oxygens_on_Hf": 0.5}}, "Si_O_Si_bridges": 44, "oxygens_on_one_Si": 8, "O_O_bonds": 0}, "structure_from_the_learned_potentials": {"cell_angstrom": [10.5, 10.5, 29.0], "elements": "Si O Si O O O O O O Si O O O O Si Si O Si O Si O O O O Si O Si Si O O Si O O Si Si Si O O O Si O Si O O O Si Si Si Si O O O O O O O O O O O Si Si O O Si O O Si O O O O Hf O O O O O O O O O O O Hf Hf Hf O Hf O O O O O Hf Hf O O Hf O Hf O O O Hf O O O O Hf Hf O O Hf O O O O Hf Hf O O Hf Hf O O Hf O O Hf O O O Hf Hf O O O Hf O Hf O Hf O Gd O Gd O O O V Gd O O O O O Gd O Gd O V O O Gd O", "tags": "1110101011001010111000011000011000001001101011011110011011100010000111001111212221121112122211122121222212112221222121112112111221111221122122221111111111111111111111", "positions_angstrom": [[6.796, 8.82, 10.683], [0.028, 1.085, 10.495], [4.054, 9.619, 11.626], [9.895, 1.526, 6.133], [2.027, 4.195, 14.234], [2.95, 8.216, 5.411], [5.721, 9.42, 11.754], [3.954, 6.67, 8.836], [7.008, 2.487, 12.653], [10.114, 1.577, 12.023], [7.539, 0.433, 5.365], [5.524, 9.154, 5.336], [1.285, 7.185, 11.923], [8.316, 4.594, 7.777], [7.6, 1.216, 13.664], [4.426, 3.384, 8.659], [3.62, 3.087, 12.558], [7.225, 4.471, 8.944], [2.114, 2.467, 10.366], [0.412, 2.685, 6.676], [1.203, 8.597, 7.322], [1.874, 0.763, 8.301], [1.94, 2.366, 6.26], [7.291, 5.849, 9.778], [8.119, 6.192, 11.119], [10.326, 4.081, 6.111], [7.068, 9.426, 5.806], [8.041, 10.284, 8.406], [0.317, 2.795, 8.305], [5.95, 8.116, 9.525], [3.502, 2.262, 11.19], [9.375, 7.399, 7.357], [2.1, 6.208, 6.905], [9.219, 7.242, 5.739], [4.06, 9.236, 6.066], [2.875, 1.327, 7.111], [9.464, 3.062, 11.839], [3.12, 4.274, 8.331], [8.546, 5.795, 5.414], [7.903, 3.407, 11.625], [6.708, 10.443, 14.121], [1.636, 7.568, 6.133], [7.661, 7.708, 11.517], [5.764, 4.244, 8.306], [7.542, 3.309, 10.06], [3.624, 4.242, 13.706], [8.265, 1.59, 6.242], [4.421, 8.182, 9.038], [0.581, 6.837, 10.556], [4.617, 2.895, 10.192], [7.665, 10.0, 9.961], [0.289, 7.352, 5.206], [3.415, 0.221, 6.067], [9.688, 6.011, 10.896], [3.598, 8.954, 10.212], [9.588, 9.929, 8.07], [7.668, 4.96, 12.184], [3.743, 0.701, 11.531], [2.786, 1.878, 15.31], [7.849, 1.303, 7.82], [10.303, 8.498, 8.12], [2.657, 5.803, 8.38], [1.491, 5.967, 9.499], [7.112, 9.356, 7.438], [8.732, 4.411, 6.233], [4.313, 8.902, 7.617], [8.168, 8.371, 5.205], [1.046, 1.75, 9.364], [3.582, 8.883, 12.97], [0.041, 8.113, 9.665], [4.19, 2.051, 7.756], [7.878, 3.098, 5.74], [6.219, 8.436, 19.849], [7.208, 3.29, 19.536], [1.031, 6.213, 20.113], [8.472, 5.101, 15.774], [0.812, 4.381, 23.794], [4.297, 10.12, 16.039], [4.314, 4.382, 23.794], [0.813, 9.631, 23.795], [9.565, 1.972, 21.785], [6.089, 10.015, 18.61], [2.68, 9.314, 17.846], [7.814, 9.63, 23.794], [7.745, 7.051, 16.061], [4.13, 3.172, 16.95], [6.022, 5.006, 19.213], [4.315, 9.63, 23.794], [2.284, 8.046, 19.715], [6.064, 9.948, 21.975], [6.062, 1.974, 21.785], [9.565, 9.947, 21.974], [9.633, 1.761, 18.662], [3.845, 5.728, 13.226], [2.579, 4.879, 19.212], [2.563, 8.48, 23.365], [4.31, 7.19, 23.732], [0.323, 8.567, 19.103], [9.565, 3.23, 23.367], [6.549, 6.475, 14.522], [4.314, 5.815, 22.264], [7.816, 4.381, 23.795], [7.816, 7.189, 23.735], [4.315, 1.94, 23.742], [9.515, 6.845, 19.481], [2.564, 4.699, 21.976], [4.238, 0.85, 20.2], [2.898, 6.813, 18.316], [9.565, 4.694, 21.972], [6.064, 3.23, 23.368], [9.565, 8.479, 23.366], [8.954, 10.044, 17.406], [0.814, 7.188, 23.739], [4.315, 0.568, 22.269], [2.558, 7.226, 21.781], [4.331, 5.577, 20.182], [0.815, 1.94, 23.74], [6.263, 8.529, 16.286], [4.395, 8.117, 17.266], [9.464, 10.281, 19.284], [2.566, 1.978, 21.786], [4.033, 3.28, 19.141], [9.332, 3.226, 19.764], [2.564, 3.232, 23.369], [0.912, 0.469, 20.149], [5.698, 1.835, 17.454], [2.423, 1.745, 19.672], [6.065, 4.698, 21.977], [6.065, 7.223, 21.783], [6.006, 1.477, 19.435], [7.743, 5.887, 20.139], [1.473, 10.086, 15.61], [8.272, 8.537, 19.774], [7.815, 0.565, 22.267], [0.814, 5.817, 22.265], [9.785, 4.8, 18.685], [5.544, 4.588, 17.346], [7.814, 1.939, 23.737], [0.816, 0.567, 22.268], [2.427, 4.324, 17.305], [7.816, 5.814, 22.265], [9.567, 7.223, 21.783], [6.064, 8.48, 23.365], [2.565, 9.951, 21.977], [6.991, 0.185, 16.474], [2.764, 1.483, 17.693], [0.008, 8.584, 16.473], [5.948, 7.043, 18.419], [9.278, 6.999, 17.514], [0.226, 2.849, 15.578], [1.439, 2.539, 14.531], [2.276, 7.125, 13.843], [4.196, 8.553, 19.923], [4.644, 3.777, 14.914], [8.847, 8.278, 15.156], [7.728, 2.051, 15.047], [0.891, 1.691, 13.03], [6.888, 4.284, 14.628], [7.776, 0.66, 20.202], [5.512, 8.397, 14.154], [3.868, 7.531, 15.524], [2.762, 0.062, 16.583], [1.274, 3.385, 19.823], [8.933, 0.734, 12.79], [0.042, 5.01, 16.522], [0.887, 6.765, 15.557]]}, "structure_after_r2SCAN": {"cell_angstrom": [10.5, 10.5, 29.0], "elements": "Si O Si O O O O O O Si O O O O Si Si O Si O Si O O O O Si O Si Si O O Si O O Si Si Si O O O Si O Si O O O Si Si Si Si O O O O O O O O O O O Si Si O O Si O O Si O O O O Hf O O O O O O O O O O O Hf Hf Hf O Hf O O O O O Hf Hf O O Hf O Hf O O O Hf O O O O Hf Hf O O Hf O O O O Hf Hf O O Hf Hf O O Hf O O Hf O O O Hf Hf O O O Hf O Hf O Hf O Gd O Gd O O O V Gd O O O O O Gd O Gd O V O O Gd O", "tags": "1110101011001010111000011000011000001001101011011110011011100010000111001111212221121112122211122121222212112221222121112112111221111221122122221111111111111111111111", "positions_angstrom": [[6.798, 8.845, 10.652], [0.097, 1.104, 10.469], [4.06, 9.687, 11.567], [9.895, 1.526, 6.133], [2.266, 4.47, 14.117], [2.95, 8.216, 5.411], [5.728, 9.518, 11.67], [3.954, 6.67, 8.836], [7.075, 2.424, 12.461], [10.238, 1.674, 11.967], [7.539, 0.433, 5.365], [5.524, 9.154, 5.336], [1.338, 7.198, 11.866], [8.316, 4.594, 7.777], [7.751, 1.305, 13.504], [4.426, 3.384, 8.659], [3.663, 3.142, 12.514], [7.222, 4.499, 8.929], [2.152, 2.537, 10.314], [0.412, 2.685, 6.676], [1.203, 8.597, 7.322], [1.874, 0.763, 8.301], [1.94, 2.366, 6.26], [7.285, 5.88, 9.766], [8.107, 6.217, 11.116], [10.326, 4.081, 6.111], [7.068, 9.426, 5.806], [8.041, 10.284, 8.406], [0.317, 2.795, 8.305], [5.951, 8.127, 9.509], [3.522, 2.306, 11.155], [9.375, 7.399, 7.357], [2.1, 6.208, 6.905], [9.219, 7.242, 5.739], [4.06, 9.236, 6.066], [2.875, 1.327, 7.111], [9.538, 3.137, 11.782], [3.12, 4.274, 8.331], [8.546, 5.795, 5.414], [7.964, 3.438, 11.56], [6.873, 10.55, 13.97], [1.636, 7.568, 6.133], [7.614, 7.728, 11.526], [5.764, 4.244, 8.306], [7.594, 3.341, 10.006], [3.859, 4.402, 13.525], [8.265, 1.59, 6.242], [4.421, 8.181, 9.03], [0.582, 6.848, 10.531], [4.664, 2.902, 10.18], [7.696, 10.005, 9.959], [0.289, 7.352, 5.206], [3.415, 0.221, 6.067], [9.68, 6.063, 10.9], [3.596, 8.982, 10.179], [9.588, 9.929, 8.07], [7.695, 4.969, 12.16], [3.709, 0.748, 11.489], [3.059, 2.107, 15.134], [7.849, 1.303, 7.82], [10.303, 8.498, 8.12], [2.657, 5.803, 8.38], [1.47, 5.963, 9.473], [7.112, 9.356, 7.438], [8.732, 4.411, 6.233], [4.313, 8.902, 7.617], [8.168, 8.371, 5.205], [1.082, 1.78, 9.344], [3.638, 8.964, 12.921], [0.041, 8.13, 9.662], [4.19, 2.051, 7.756], [7.878, 3.098, 5.74], [6.64, 8.681, 19.568], [7.612, 3.652, 19.231], [1.433, 6.593, 19.872], [8.774, 5.373, 15.755], [1.232, 4.794, 23.511], [4.598, 10.323, 15.773], [4.734, 4.795, 23.511], [1.233, 10.044, 23.512], [9.985, 2.385, 21.502], [6.563, 10.363, 18.465], [2.942, 9.616, 17.584], [8.233, 10.042, 23.511], [7.996, 7.305, 15.965], [4.446, 3.438, 16.753], [6.414, 5.31, 18.903], [4.735, 10.043, 23.512], [2.642, 8.417, 19.444], [6.484, 10.36, 21.692], [6.482, 2.387, 21.502], [9.985, 10.36, 21.691], [10.142, 2.133, 18.39], [4.138, 5.839, 12.936], [2.982, 5.239, 19.002], [2.983, 8.893, 23.082], [4.73, 7.603, 23.449], [0.68, 8.925, 18.88], [9.984, 3.643, 23.084], [6.841, 6.642, 14.443], [4.734, 6.228, 21.981], [8.236, 4.794, 23.512], [8.236, 7.602, 23.452], [4.735, 2.353, 23.459], [9.895, 7.214, 19.265], [2.983, 5.112, 21.693], [4.648, 1.228, 19.94], [3.222, 7.122, 18.091], [9.984, 5.107, 21.689], [6.484, 3.643, 23.085], [9.984, 8.892, 23.083], [9.313, 10.398, 17.213], [1.234, 7.601, 23.456], [4.735, 0.981, 21.986], [2.978, 7.639, 21.498], [4.764, 5.949, 19.913], [1.234, 2.352, 23.458], [6.504, 8.768, 16.103], [4.666, 8.393, 17.054], [9.879, 10.652, 19.047], [2.986, 2.39, 21.504], [4.461, 3.668, 18.892], [9.711, 3.522, 19.53], [2.984, 3.645, 23.086], [1.35, 0.826, 19.896], [6.028, 2.12, 17.229], [2.83, 2.114, 19.424], [6.485, 5.111, 21.694], [6.485, 7.636, 21.5], [6.421, 1.811, 19.183], [8.075, 6.312, 19.878], [1.782, 10.382, 15.328], [8.654, 8.938, 19.562], [8.235, 0.978, 21.984], [1.233, 6.23, 21.982], [10.15, 5.165, 18.557], [6.001, 4.817, 17.01], [8.234, 2.352, 23.454], [1.235, 0.98, 21.985], [2.808, 4.614, 17.118], [8.236, 6.227, 21.982], [9.987, 7.636, 21.5], [6.484, 8.893, 23.082], [2.985, 10.364, 21.695], [7.297, 0.394, 16.282], [3.185, 1.765, 17.486], [0.272, 8.919, 16.213], [6.372, 7.302, 18.102], [9.56, 7.357, 17.346], [0.477, 3.042, 15.405], [1.692, 2.765, 14.342], [2.485, 7.163, 13.707], [4.601, 8.858, 19.485], [4.855, 3.963, 14.744], [9.015, 8.584, 15.015], [7.968, 2.188, 14.851], [1.06, 1.881, 12.905], [7.124, 4.454, 14.761], [8.259, 1.136, 19.942], [5.739, 8.512, 13.964], [4.134, 7.669, 15.384], [3.079, 0.365, 16.297], [1.7, 3.753, 19.587], [9.123, 0.785, 12.739], [0.366, 5.228, 16.388], [1.135, 7.015, 15.445]]}, "run_times": ["melt and quench of 2 cells with the learned potential PET-MAD, 64 runs (166 atoms): 2,123 to 7,068 s each on 4 vCPUs (AMD EPYC, Intel Xeon).", "r²SCAN relaxation in VASP, 128 runs (166 atoms): 1,186 to 7,533 s each on 16 vCPUs (AMD EPYC, Intel Xeon).", "HSE06 single point in VASP, 4 runs (166 atoms): 1,596 to 2,105 s each on 16 vCPUs (AMD EPYC)."]}